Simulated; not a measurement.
{"formula": "Na2NpPuCl8", "space_group": "P2/m", "property": "Bader charges", "method": {"name": "r²SCAN+U (U = 1 eV on Np and 1 eV on Pu), with Bader's analysis of the density", "program": "our DFT code", "known_error": "In our tests on over 100 crystals, our DFT code's and VASP's mean charges of an element differed by 0.01 e in the median, and by about 0.3 e at most, in perchlorates, where our DFT code's match a calculation with all the electrons."}, "notes": ["A Bader charge is not an oxidation state: in a salt it's usually smaller, and in an alloy it also counts how the atoms share the space.", "Our own script averages the atoms' charges, and gives any maximum of the density on a bond between two like atoms of a non-metal or metalloid to those atoms.", "The values leave out spin–orbit coupling.", "The remaining notes are on the crystal's structure and ground state.", "The ground state's moments on neptunium and plutonium are the spins alone, without the orbital moments that spin–orbit coupling brings. The real moments on neptunium and plutonium, and their order, may be quite different, or they may vanish.", "r²SCAN+U can choose the wrong magnetic order, or give one to a crystal that really has none."], "caution": "The crystal's structure or ground state is in some doubt; see the notes after the results.", "structure": {"cell": {"a": 6.33, "b": 8.554, "c": 6.513, "beta": 92.01}, "sites": [["Na", "2i", 0, 0.2505, 0], ["Np", "1g", 0.5, 0, 0.5], ["Pu", "1h", 0.5, 0.5, 0.5], ["Cl", "2m", 0.2281, 0, 0.169], ["Cl", "2n", 0.229, 0.5, 0.1747], ["Cl", "4o", 0.2784, 0.251, 0.6616]], "relaxed_in": "r²SCAN+U (U = 1 eV on Np and 1 eV on Pu)", "starting_structure": "a calculated one from the Alexandria database"}, "values": {"mean_charges_e": {"Na": 0.89, "Np": 2.13, "Pu": 2.08, "Cl": -0.75}, "mean_basin_volumes_Å3": {"Na": 9.6, "Np": 21.4, "Pu": 20.8, "Cl": 35.8}}, "ground_state": {"method": "r²SCAN+U", "program": "our DFT code", "energy_above_hull_meV_per_atom": 50, "magnetic_order": "ferrimagnetic", "kind_of_order_is_decided_in_this_method": false}, "notes_on_the_results": {"notes": ["The remaining notes are on the crystal's structure and ground state.", "The magnetic order is undecided, since the lowest states are too close to rank with confidence.", "The gap depends on the order: in r²SCAN+U and on the same k-points, another state, with opposed spins and no net moment, has a gap that is 0.07 eV wider."]}, "run_times": {"this_property": ["Our DFT code, r²SCAN+U single point with Bader charges (12 atoms, 120 k-points, spin-polarised): 48 s on 16 vCPUs (Intel Xeon)."]}}